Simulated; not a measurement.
{"step": "CH3OH* → CH3* + OH*", "face": "CoSi₂(111)", "about": "Part of a network of reactions for the thermal atomic layer deposition of CoSi2 on itself. The slab was cut from the crystal at rev-vdW-DF2's lattice (a = 5.349 Å), and is 10.7 Å thick, with its lowest 50% of atoms held and Si outermost. In rev-vdW-DF2 it had the lowest surface energy of 18 endings of 9 low-index faces that aren't polar, each in its smallest cell, at chemical potentials midway between those of the film's equilibria with its two neighbouring solids. In rev-vdW-DF2's tests of this slab with Cl, CO and an adatom, a finer k-mesh than the energies' moved an energy of adsorption by up to 0.02 eV (1.6%), a wider cell (where the site was the same) by 0.01 eV (1.2%), and more held layers by 0.09 eV (7.5%), where the percentages are of those energies' mean size.", "method": "Plane-wave PAW DFT in our DFT code. rev-vdW-DF2 made the structures and vibrations, from starts that learned potentials proposed, and r²SCAN+rVV10, optB88-vdW and RPBE are single points on those structures. optB88-vdW is close kin to rev-vdW-DF2, so their agreement shows little, and RPBE has no dispersion, so it binds large fragments too weakly. A star marks what is adsorbed. Each fragment is alone in its cell on a clean face, where a film that grows is crowded and rough. Energies are electronic, with no zero-point energy unless they say so. The slab is Co36Si72, with its lowest 54 atoms held, in a cell of 1.12 nm² by 27.5 Å, with a dipole correction. Its k-mesh is 2×2 shifted for structures and 3×3 shifted for energies, which are extrapolated from a Gaussian smearing of 0.2 eV. Each energy had a search for lower electronic states. rev-vdW-DF2's also tested for a magnet, and the other methods have spin only where it found one. Wavenumbers are with the slab held still, so by the reduced mass the stretch of a bond to one of its atoms is too low, by up to about half where that atom is much the lighter. Reactants and products are each at their lowest found, and apart, from runs that aren't among those timed here. Free molecules and solids were relaxed in rev-vdW-DF2 too, in cells and meshes of their own, and each method has one cutoff for them and the slab. Atoms count as bonded within 1.22 times the sum of their covalent radii plus 0.1 Å, and hollows of different stacking aren't told apart.", "search": "The learned potential PET-MAD began 18 scans and 40 guesses with the bonds half made, and refined the lowest, which it also tried at 24 other places. Another learned potential climbed from 32 copies of the lowest tops. DFT tried 3 of the lowest paths, and a lower one may exist. Moves between sites and conformers are taken to be faster than the step. One calculator jumped between all these structures, which is the likely cause of any warning on its trajectory's energy.", "known_errors": ["Against 15 barriers of small molecules on Ru, Rh, Ir and NiAl, derived from measurements (three are those of functionals that match molecular beams, one of them RPBE), the mean absolute error was 0.41 eV (46% of the mean size) in rev-vdW-DF2, 0.50 (55%) in r²SCAN+rVV10, 0.35 (39%) in optB88-vdW and 0.16 (18%) in RPBE. On average rev-vdW-DF2 put the 7 from the gas 0.56 eV (77%) too low, the 5 splittings on the surface 0.29 eV (31%) too low and the 3 recombinations 0.28 eV (22%) too high. In rev-vdW-DF2, 29 differences between them of over 0.2 eV (0.87 on average) were 58% off, and 86% had the right sign. So rev-vdW-DF2 missed our pass mark (0.2 eV and 25%, with differences under 50% off and 85% right in sign). RPBE met it. Trends between faces are barely tested. No measured case had a halogen, a precursor or a large ligand, or was on Mo or a silicide.", "A random 162 steps were searched again on PET-MAD alone, about three times as hard and from another seed. In rev-vdW-DF2 its top was over 0.1 eV lower (about 14% of a typical barrier) in 24, and that much higher in 11. Only 10 of the lower ones were converged saddles that lead to the products, and those were at most 0.5 eV lower.", "As a test of the program alone, VASP made r²SCAN+rVV10 single points on the same structures for 1099 steps of smaller fragments without spin. Its barriers differed from our DFT code's by a mean 0.004 eV (0.6% of their mean size), and by at most 0.03."], "outcome": "The top is a saddle that was converged on DFT's forces, with a negative curvature along its mode. DFT relaxations from its two sides gave the structures before and after it. Those could stop at 0.05 eV/Å, so either may be a shelf and no true minimum.", "top_above_the_reactants_eV": {"rev-vdW-DF2": 1.13, "r²SCAN+rVV10": 1.06, "optB88-vdW": 1.05, "RPBE": 1.07, "range": "0.08 eV, 7% of their mean size (0.08 eV without RPBE)"}, "top_above_the_free_molecule_eV": {"rev-vdW-DF2": 0.58, "r²SCAN+rVV10": 0.36, "optB88-vdW": 0.49, "RPBE": 1.02, "range": "0.66 eV, 108% of their mean size (0.22 eV without RPBE)", "signs": "agree"}, "reaction_energy_eV": {"rev-vdW-DF2": -1.2, "r²SCAN+rVV10": -1.4, "optB88-vdW": -1.25, "RPBE": -1.14, "range": "0.26 eV, 21% of their mean size (0.20 eV without RPBE)", "signs": "agree"}, "rates": {"about": "By transition-state theory, at kT/h over the highest in free energy of the top and the two sides, with no tunnelling, diffusion or count of equivalent paths. Where two fragments meet, a constant is per site, and is to be multiplied by both coverages. The adsorbate's atoms vibrate harmonically on a rigid slab, with imaginary modes and those under 50 cm⁻¹ raised to that, which understates the entropy of what is loosely bound.", "°C": [200, 300, 400], "forward": {"rev-vdW-DF2_zero_point_change_to_the_top_eV": -0.18, "rev-vdW-DF2_prefactor_over_the_top_at_300_°C_per_s": "4.4e+13", "log10_rate_constant_per_s": {"rev-vdW-DF2": [3.4, 5.3, 6.7], "r²SCAN+rVV10": [4.2, 5.9, 7.2], "optB88-vdW": [4.3, 6.0, 7.3], "RPBE": [4.0, 5.8, 7.1], "range": [0.9, 0.7, 0.6], "range_without_RPBE": [0.9, 0.7, 0.6]}}, "backward": {"rev-vdW-DF2_zero_point_change_to_the_top_eV": -0.08, "rev-vdW-DF2_prefactor_over_the_top_at_300_°C_per_s": "4.2e+13", "log10_rate_constant_per_s": {"rev-vdW-DF2": [-10.5, -6.2, -3.2], "r²SCAN+rVV10": [-11.8, -7.3, -4.1], "optB88-vdW": [-10.2, -6.0, -3.0], "RPBE": [-9.3, -5.2, -2.3], "range": [2.5, 2.1, 1.8], "range_without_RPBE": [1.6, 1.3, 1.1]}}, "from_the_gas": {"about": "Of an ideal gas that is trapped at every collision, and then either leaves or takes this step, on 15 sites a nm².", "collisions_per_site_and_s_at_10_Pa": [14000.0, 13000.0, 12000.0], "log10_chance_per_collision": {"rev-vdW-DF2": [-7.5, -6.4, -5.6], "r²SCAN+rVV10": [-5.1, -4.5, -3.9], "optB88-vdW": [-6.5, -5.6, -4.9], "RPBE": [-12.2, -10.3, -8.9], "range": [7.1, 5.8, 5.0], "range_without_RPBE": [2.4, 1.9, 1.7]}}}, "in_rev-vdW-DF2": {"apart": {"CH3OH*": "O to 1 Si", "CH3*": "C to 1 Si", "OH*": "O to 1 Si"}, "along_the_path": {"before": {"eV_against_the_top_on_the_structures_mesh": -1.12, "parting_C1–O5_Å": 1.46, "bonded": "O to 1 Si"}, "top": {"eV_against_the_top_on_the_structures_mesh": 0.0, "parting_C1–O5_Å": 2.29, "bonded": "O to 1 Si"}, "after": {"eV_against_the_top_on_the_structures_mesh": -2.41, "parting_C1–O5_Å": 3.57, "bonded": "C to 1 Si; O to 1 Si"}}, "at_the_top": {"bonds_to_the_slab_Å": {"O5–Si(s)": [1.71]}, "own_bonds_Å": {"C1–H2": 1.09, "C1–H3": 1.09, "C1–H4": 1.09, "O5–H6": 0.98}, "bader_charge_e": -0.56, "bader_charges_e": {"C1": -0.01, "H2": 0.05, "H3": 0.06, "H4": 0.07, "O5": -1.29, "H6": 0.56}, "work_function_eV": {"clean": 5.15, "with_it": 4.61}, "moment_of_the_cell_μB": 0.59, "largest_move_of_a_slab_atom_Å": 0.06, "wavenumbers_cm-1": "220i 51 76 85 116 125 296 428 470 525 788 847 1357 1362 3023 3200 3211 3608", "structure_Å": "C1 0.00 0.00 3.12; H2 0.26 0.55 4.02; H3 -0.91 0.26 2.58; H4 0.51 -0.93 2.89; O5 1.43 1.14 1.76; H6 1.42 2.06 2.11; Si(s) 1.28 1.10 0.05"}}, "notes": ["No barrier was sought between the gas and its adsorbed state."], "run_times": ["a search for a fragment's poses with the learned potential PET-MAD (114 atoms): 415 s on 16 vCPUs (AMD EPYC).", "a search for a step's saddles with the learned potential PET-MAD (114 atoms): 3,166 s on 16 vCPUs (AMD EPYC).", "rev-vdW-DF2 search for a saddle and its ends in our DFT code, with the learned potential PET-MAD choosing the steps, 2 runs (114 atoms): 1,402 to 6,511 s each on 16 vCPUs (AMD EPYC).", "rev-vdW-DF2 relaxation of a slab in our DFT code (108 atoms): 32 s on 16 vCPUs (AMD EPYC).", "rev-vdW-DF2 single point on a slab in our DFT code, with a search for lower electronic states, 3 runs (108 to 114 atoms): 19 to 512 s each on 16 vCPUs (AMD EPYC).", "r²SCAN+rVV10 single point on a slab in our DFT code, with a search for lower electronic states (108 atoms): 115 s on 16 vCPUs (AMD EPYC).", "optB88-vdW single point on a slab in our DFT code, with a search for lower electronic states (108 atoms): 45 s on 16 vCPUs (AMD EPYC).", "RPBE single point on a slab in our DFT code, with a search for lower electronic states (108 atoms): 34 s on 16 vCPUs (AMD EPYC).", "searches for saddles and their ends with a learned potential, and not DFT (114 atoms): 53 s on one shared H100.", "r²SCAN+rVV10 single point on a slab in our DFT code, with a search for lower electronic states, 2 runs (114 atoms): 201 to 214 s each on 32 vCPUs (AMD EPYC).", "optB88-vdW single point on a slab in our DFT code, with a search for lower electronic states, 2 runs (114 atoms): 123 to 186 s each on 32 vCPUs (AMD EPYC).", "RPBE single point on a slab in our DFT code, with a search for lower electronic states, 2 runs (114 atoms): 139 to 155 s each on 32 vCPUs (AMD EPYC).", "rev-vdW-DF2 force constants of an adsorbate by finite differences in our DFT code, 2 runs (114 atoms): 792 to 1,005 s each on 16 vCPUs (AMD EPYC).", "rev-vdW-DF2 single point on a slab in our DFT code, with a search for lower electronic states (114 atoms): 274 s on 32 vCPUs (AMD EPYC)."]}